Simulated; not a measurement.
{"formula": "ZrS2", "space_group": "R-3m", "property": "point defect", "of": {"defect": "O on S's site", "site": ["S", "6c", 0, 0, 0.2104]}, "method": {"name": "r²SCAN+rVV10 supercell at one k-point, searched from several starting structures in PBEsol, corrected for its size, and set against HSE06's band edges", "program": "VASP 6.6.1, with our DFT code for the band edges and the permittivity, and pydefect 0.10.1 for the correction"}, "notes": ["Charges from +2 to −2 were calculated, in a supercell of 48 atoms whose images lie 9.7 Å apart. There, at one mean-value k-point, away from Γ, VASP relaxed 18 defect structures with PBEsol, and then, with r²SCAN+rVV10, the best at each charge that the defect held. A relaxation stops, often at its first step in the second functional, once it is predicted to gain under 4 meV more in the first or 8 meV in the second, and that gain is counted. One that runs out of steps may have up to 50 meV left. The size correction (after Kumagai and Oba) uses a static permittivity of 6 to 43 by axis. Of two sites it is on the one that is lowest at a charge of 0, by 0.03 eV in PBEsol. Its other charges were started only there, and on another site its levels may differ.", "O₂ is taken as no richer than at 1000 K and 1 bar, and all else is at 0 K.", "An electron that might trap itself beside it wasn't sought. Only the nearest neighbours are listed, so longer bonds may be left out.", "The remaining notes are on the crystal's structure and ground state.", "The gap in r²SCAN+rVV10 is typically 20 to 30% too narrow, by our tests."], "caution": "Some of these results are doubtful; see the notes after them.", "structure": {"cell": {"a": 3.676, "c": 35.553}, "sites": [["Zr", "6c", 0, 0, 0.0824], ["S", "6c", 0, 0, 0.2104], ["S", "6c", 0, 0, 0.3752]], "relaxed_in": "r²SCAN+rVV10", "starting_structure": "a calculated one from the Alexandria database"}, "values": {"host_band_gap_eV": 1.63, "stable_charges": [0], "transition_levels": [], "formation_energy_with_fermi_level_at_valence_band_top_eV": {"0": 0.69}, "formation_energy_with_fermi_level_in_mid_gap_eV": 0.69, "growth_for_these_energies": {"favours_the_defect": "most", "chemical_potentials_from_elements_at_0_K_eV": {"O": -3.54, "S": -0.38}, "in_equilibrium_with": ["solid ZrOS from the Materials Project"]}}, "ground_state": {"method": "r²SCAN+rVV10", "program": "our DFT code", "energy_above_hull_meV_per_atom": 0, "magnetic_order": "none"}, "notes_on_the_results": {"notes": ["Aligned by the mean electrostatic potential, HSE06's valence-band top lies 0.31 eV below r²SCAN+rVV10's, and its conduction-band bottom 0.19 eV above r²SCAN+rVV10's, whose gap is 1.13 eV with the supercell's settings. Unless it is said below, a deep level stays put while those edges move, so its depth changes by that edge's shift.", "The defect is neutral at every Fermi level, with no level in the gap.", "At a charge of 0, it has 3 Zr at 2.12 Å, where S had 3 Zr at 2.57 Å, and lies 0.7 Å off the site.", "With the Fermi level at the valence-band top, the formation energy is 1.88 eV at a charge of +2 and 3.42 eV at +1. By these runs those charges are never stable, and in a larger cell the defect may not keep them."], "on_the_method": {"known_error": "This sort of defect wasn't checked systematically, but donors' levels deeper than 0.1 eV were 0.4 eV from measured ones on average, and anion vacancies' 0.6 eV; formation energies were 0.5 eV off for Schottky and Frenkel pairs, nearly all in halides, and a like calculation of neutral oxygen vacancies was 0.8 eV off."}}, "run_times": {"this_property": ["Our DFT code, r²SCAN single point, 2 runs (6 atoms): 6 s (100 k-points) and 7 s (338 k-points) on 4 vCPUs (AMD EPYC).", "Our DFT code, r²SCAN single point with band energies, 3 runs (6 atoms, 100 k-points): from 5 s (bands at 8 k-points) to 9 s (bands at 61 k-points) on 4 vCPUs (AMD EPYC), summing to 20 s.", "Our DFT code, HSE06 single point with band energies, 2 runs (6 atoms, 121 k-points): 61 s (bands at 1 k-point) and 64 s (bands at 2 k-points) on 16 vCPUs (Intel Xeon).", "Our DFT code, r²SCAN single point with band energies (6 atoms, 128 k-points, bands at 4 k-points): 9 s on 4 vCPUs (Intel Xeon).", "Our DFT code, r²SCAN DFPT Γ-point phonons, permittivity and Born charges with their ground state (6 atoms, 121 k-points, 392-point k-mesh for the density and further k-points of its own for the field's response): 33 s on 16 vCPUs (Intel Xeon).", "pydefect, finite-size charge corrections, 16 runs: 2 to 3 s each on 4 vCPUs (Intel Xeon), summing to 34 s.", "Its runs, timed or not, include those on the perfect crystal, and any on an element, but not those behind its hull of competing phases."]}}